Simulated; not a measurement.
{"formula": "Mn4SbSe8", "space_group": "R-3m", "property": "plasma frequency and Fermi velocity", "method": {"name": "r²SCAN", "program": "The DFT code and BoltzTraP2 26.3.1", "known_error": "In our tests on 28 metals, its plasma frequencies missed the measured ones by 13% in the median and were mostly too high, most of all in the magnets Fe and FeSn, at 1.7 and 2.6 times the measured."}, "notes": ["BoltzTraP2 interpolated the bands from 1469 irreducible k-points. The sums over the Fermi surface are at 300 K, without spin–orbit coupling. The plasma frequency is Drude's, unscreened. All electrons are taken to have one mean free path λ, which isn't calculated. Correlations that make electrons heavier are left out.", "These are the figures of the magnetic order that is given, and can change much with that order.", "The remaining notes are on the crystal's structure and ground state.", "Without a U, r²SCAN can turn an insulating sulfide or selenide with moments into a metal, as r²SCAN did GaV₄S₈ in our tests, though most such metals had no gap in HSE06 either.", "r²SCAN can give a metal moments that are too large, or that the real one lacks, and can choose the wrong order."], "caution": "The crystal's structure or ground state is in some doubt; see the notes after the results.", "structure": {"cell": {"a": 7.396, "c": 19.645}, "sites": [["Mn", "3a", 0, 0, 0], ["Mn", "9e", 0.5, 0, 0], ["Sb", "3b", 0, 0, 0.5], ["Se", "6c", 0, 0, 0.2642], ["Se", "18h", 0.1662, 0.8338, 0.5931]], "relaxed_in": "r²SCAN", "starting_structure": "a calculated one from the Alexandria database"}, "values": {"plasma_frequency_eV": 1.76, "rms_fermi_velocity_1e5_m_per_s": 3.15, "resistivity_times_mean_free_path_1e-16_ohm_m2": 53.5, "lowest_plasma_frequency_eV": 1.47, "highest_plasma_frequency_eV": 1.88, "resistivity_times_mean_free_path_along_best_axis_1e-16_ohm_m2": 47.4, "resistivity_times_mean_free_path_along_worst_axis_1e-16_ohm_m2": 72.1, "spin_polarisation_of_current_percent": 100}, "ground_state": {"method": "r²SCAN", "program": "dft", "energy_above_hull_meV_per_atom": 52, "magnetic_order": "ferromagnetic"}, "notes_on_the_results": {"notes": ["The plasma frequency is 1.88 eV in the ab plane and 1.47 along c, with a root mean square of 1.76.", "The resistivity times λ is 47.4 × 10⁻¹⁶ Ω m² in the ab plane and 72.1 along c, with a harmonic mean of 53.5.", "The mean plasma frequency is 1.76 eV for the majority spin and 0.00 eV for the minority spin, which add in squares. In these sums the two spins have 0.28 and 0.00 states per eV and atom. With one relaxation time, the current's spin polarisation is 100%, in favour of the majority spin.", "The remaining notes are on the crystal's structure and ground state.", "The Mn ions lie on a symmetry axis and, by a rough count from the net moment, may have their d level partly filled, and no run started from a Jahn–Teller distortion that alternates from ion to ion. So r²SCAN could have missed a gap that needs such a distortion, or an order of the orbitals or charges."]}, "run_times": {"this_property": ["r²SCAN single point with band energies, 13 runs (13 atoms, 400 k-points, spin-polarised): from 34 s (bands at 40 k-points) to 1.7 min (bands at 367 k-points) on 16 vCPUs, summing to 16 min.", "BoltzTraP2, band interpolation and Boltzmann transport, 5 runs (13 atoms): from 2 s (10 bands, 40 irreducible k-points) to 14 s (11 bands, 1,469 irreducible k-points) on 4 vCPUs (Intel Xeon), summing to 26 s.", "Together these used 4.3 vCPU-hours."]}}